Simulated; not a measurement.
{"formula": "Ca2ScSbO6", "space_group": "P2_1/c", "property": "surface energy and band edges", "of": {"face": "(1 0 -1)", "termination": "O, with O at 0.09 Å and O at 0.62 Å beneath it as cut"}, "method": {"name": "r²SCAN on a slab, with HSE06 for the band edges that are marked so", "program": "dft", "known_error": "In our tests on ten faces, ionisation energies were on average 0.4 eV off in HSE06 and 0.8 in r²SCAN, and up to 1.1 and 1.7 too low (MgO), and seven faces' affinities 0.3 and 0.4 eV off on average, and up to 0.9 and 1.2; the surface energy is untested."}, "notes": ["The band edges are the crystal's own, and leave out the face's states in the gap.", "The cut breaks 13.5 Ca–O (2.34 to 2.62 Å), 4.5 Sb–O (1.98 Å) and 4.5 Sc–O (2.10 Å) bonds per nm², for the two new faces together.", "The slab is bare and stoichiometric. A learned potential (PET-OMat) chose its cut and starting positions, from which r²SCAN relaxed it, with its middle held. A reconstruction may have been missed.", "The values leave out spin–orbit coupling.", "The remaining notes are on the crystal's structure and ground state.", "The gap in r²SCAN is typically 20 to 30% too narrow, by our tests."], "structure": {"cell": {"a": 5.49, "b": 5.643, "c": 9.582, "beta": 124.96}, "sites": [["Ca", "4e", 0.2624, 0.05, 0.7497], ["Sc", "2a", 0, 0, 0], ["Sb", "2d", 0.5, 0, 0.5], ["O", "4e", 0.1615, 0.0329, 0.2574], ["O", "4e", 0.2583, 0.6974, 0.049], ["O", "4e", 0.3582, 0.211, 0.0519]], "relaxed_in": "r²SCAN", "starting_structure": "a calculated one from the Materials Project", "slab": {"atoms": 60, "thickness_A": 16.5, "surface_cell": {"a": 5.64, "b": 7.85, "gamma": 90.0}}}, "values": {"surface_energy_J_per_m2": 1.47, "ionisation_energy_eV": 6.69, "electron_affinity_eV": 2.09, "ionisation_energy_hse06_eV": 7.44, "electron_affinity_hse06_eV": 1.65, "gap_at_face_eV": 3.04, "filled_surface_states_above_valence_top_eV": 0.48, "empty_surface_states_below_conduction_bottom_eV": 1.08, "tensile_surface_stress_averaged_over_directions_N_per_m": 2.2, "outer_atoms_move_out_from_slab_middle_A": {"O": -0.27}}, "ground_state": {"method": "r²SCAN", "program": "dft", "energy_above_hull_meV_per_atom": 0, "magnetic_order": "none"}, "run_times": {"this_property": ["The learned potential PET-OMat, first guess at the structure, which DFT may not use (20 atoms): 8 s on 4 vCPUs (Intel Xeon).", "The learned potential PET-OMat, screening and relaxations of candidate slabs, 3 runs (at most 128 atoms): from 83 s (1 face) to 11 min (14 faces) on 16 vCPUs, summing to 14 min.", "r²SCAN single point, 7 runs (cell with vacuum): from 20 s (40 atoms, 12 k-points) to 48 s (60 atoms, 16 k-points) on 16 vCPUs (AMD EPYC), summing to 3.7 min.", "r²SCAN single point, 6 runs: from 10 s (20 atoms, 60 k-points) to 54 s (40 atoms, 16 k-points, cell with vacuum) on 4 vCPUs, summing to 3.0 min.", "r²SCAN relaxation in a fixed cell, 2 runs (40 atoms, 9 k-points, cell with vacuum, 5 steps): 43 s to 2.6 min each on 4 vCPUs.", "r²SCAN relaxation in a fixed cell, 4 runs (9 k-points, cell with vacuum): from 30 s (40 atoms, 6 steps) to 47 s (60 atoms, 7 steps) on 16 vCPUs (AMD EPYC), summing to 2.8 min.", "r²SCAN single point with band energies, 3 runs (60 atoms, cell with vacuum): from 84 s (12 k-points, bands at 29 k-points) to 2.1 min (16 k-points, bands at 38 k-points) on 16 vCPUs (AMD EPYC), summing to 5.1 min.", "r²SCAN single point with band energies, 2 runs (20 atoms, bands at 1 k-point): 11 s (24 k-points) and 13 s (36 k-points) on 4 vCPUs (AMD EPYC).", "HSE06 single point with band energies (20 atoms, 24 k-points, bands at 1 k-point): 21 s on 16 vCPUs (AMD EPYC).", "HSE06 single point, 3 runs (40 atoms, cell with vacuum): from 8.3 min (6 k-points) to 12 min (9 k-points) on 16 vCPUs (AMD EPYC), summing to 32 min.", "Together these used 16 vCPU-hours.", "These runs were for 3 cuts of its faces together."]}}